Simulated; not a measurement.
{"formula": "Ag3ZnF8", "space_group": "Cm", "property": "refractive index and optical absorption", "method": {"name": "r²SCAN by independent particles, moved to HSE06's gap, without excitons, local fields, phonons or spin–orbit coupling", "program": "dft", "known_error": "We have no test on magnets, and in our tests on 54 other crystals with direct gaps over 1.2 eV, it missed the refractive index measured below the gap by 3% on average."}, "notes": ["The onsets share the error of HSE06's gap. We have no test on such magnets, and in our tests on 44 magnetic insulators of 3d metals HSE06 missed the measured gap by 0.7 eV on average.", "The remaining notes are on the crystal's structure and ground state.", "r²SCAN can choose the wrong magnetic order, or give one to a crystal that really has none."], "caution": "Some of these results are doubtful; see the notes after them.", "values": {"refractive_index_at_long_wavelengths": 2.13, "electronic_permittivity": 4.53, "refractive_index_at_589_nm": 2.82, "refractive_index_at_589_nm_by_polarisation": {"along a": 1.77, "perpendicular to the ab plane": 2.99, "along b": 3.43}, "birefringence_at_long_wavelengths": 0.841, "birefringence_at_589_nm": 1.664, "abbe_number": null, "onset_of_direct_absorption_at_1_per_μm_eV": 2.26, "onset_above_band_gap_eV": 0.01, "onset_of_direct_absorption_at_10_per_μm_eV": 2.28, "direct_absorption_at_589_nm_per_μm": 0, "efficiency_of_an_ideal_solar_cell_0.5_μm_thick_by_direct_absorption_percent": 17.3}, "structure": {"cell": {"a": 14.073, "b": 4.165, "c": 7.075, "beta": 108.55}, "sites": [["Ag", "2a", 0, 0, 0], ["Ag", "2a", 0.1055, 0, 0.6001], ["Ag", "2a", 0.3161, 0, 0.0484], ["Zn", "2a", 0.4061, 0, 0.6266], ["F", "2a", 0.0684, 0, 0.3017], ["F", "2a", 0.141, 0, 0.8987], ["F", "2a", 0.2915, 0, 0.7294], ["F", "2a", 0.3327, 0, 0.3495], ["F", "2a", 0.4874, 0, 0.9628], ["F", "2a", 0.5428, 0, 0.5944], ["F", "2a", 0.8284, 0, 0.0483], ["F", "2a", 0.9277, 0, 0.6814]], "relaxed_in": "r²SCAN", "starting_structure": "a calculated one from the Alexandria database"}, "ground_state": {"method": "r²SCAN", "program": "dft", "energy_above_hull_meV_per_atom": 94, "magnetic_order": "antiferromagnetic"}, "notes_on_the_results": {"notes": ["Every transition is moved up by 1.70 eV, which makes the least direct gap 2.26 eV, as in HSE06. That is also its band gap, to within 0.02 eV.", "The transition across r²SCAN's least direct gap is forbidden or nearly so: its Kane energy 2|p|²/m is under 0.01 eV. No transition at that point up to 3.0 eV higher has a mean Kane energy of 1 eV. But absorption is strong just above that gap, so the transition across the least direct gap doesn't describe the edge.", "Up to 9 eV, the mean ε₂, smoothed by 0.1 eV, has peaks of 12 at 2.8 eV and 1.2 at 5.8 eV.", "The mean index rises by 1.4432 from 656 to 486 nm, for an Abbe number of 1.3, which doesn't count, since the crystal absorbs at or near those wavelengths.", "Sunlight (AM1.5G) offers 9.8 mA/cm² above the band gap of 2.25 eV, of which a film 500 nm thick on a mirror, with no reflection at its front, absorbs 9.7. With only the radiative loss of a perfect absorber with that gap, a film's efficiency would be 17.3%. That is as uncertain as the absorption near the edge.", "The shift exceeds the gap that it corrects, so the strength of the absorption near the edge is uncertain. Where that absorption is strong, the index is uncertain too, even at long wavelengths. In a magnet one shift for all transitions is crude, and those within an ion's own shell, which colour many such crystals, are missing. Its magnetic order, with its orbitals, has less symmetry than the given structure, and so adds to any difference between polarisations. Domains, or warmth, would average that part out.", "The remaining notes are on the crystal's structure and ground state.", "Without a U, the gap in r²SCAN of a compound with moments on an open d shell can be several times too narrow."]}, "run_times": {"this_property": ["HSE06 single point with band energies (24 atoms, 3×3×3 k-mesh, bands at 10 k-points, spin-polarised): 2.2 min on 16 vCPUs (AMD EPYC).", "r²SCAN single point with independent-particle optics (24 atoms, 100 k-points, 205 bands, k·p interpolation between the k-points, spin-polarised): 2.8 min on 16 vCPUs (AMD EPYC).", "r²SCAN single point with independent-particle optics (24 atoms, 100 k-points, 1 k-point for the optics, 32 empty bands, spin-polarised): 84 s on 16 vCPUs (AMD EPYC).", "Together these used 1.7 vCPU-hours."]}}